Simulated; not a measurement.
{"formula": "Pd5Cu3", "space_group": "Fmmm", "property": "plasma frequency and Fermi velocity", "method": {"name": "r²SCAN", "program": "The DFT code and BoltzTraP2 26.3.1", "known_error": "In our tests on 28 metals, its plasma frequencies missed the measured ones by 13% in the median and were mostly too high, most of all in the magnets Fe and FeSn, at 1.7 and 2.6 times the measured."}, "notes": ["BoltzTraP2 interpolated the bands from 5680 irreducible k-points. The sums over the Fermi surface are at 300 K, without spin–orbit coupling. The plasma frequency is Drude's, unscreened. All electrons are taken to have one mean free path λ, which isn't calculated. Correlations that make electrons heavier are left out."], "structure": {"cell": {"a": 5.414, "b": 7.502, "c": 10.831}, "sites": [["Pd", "4a", 0, 0, 0], ["Pd", "16j", 0.25, 0.25, 0.1272], ["Cu", "4b", 0, 0, 0.5], ["Cu", "8i", 0, 0, 0.2517]], "relaxed_in": "r²SCAN", "starting_structure": "a calculated one from the Alexandria database"}, "values": {"plasma_frequency_eV": 4.86, "rms_fermi_velocity_1e5_m_per_s": 4.1, "resistivity_times_mean_free_path_1e-16_ohm_m2": 10.4, "lowest_plasma_frequency_eV": 4.0, "highest_plasma_frequency_eV": 5.34, "resistivity_times_mean_free_path_along_best_axis_1e-16_ohm_m2": 8.91, "resistivity_times_mean_free_path_along_worst_axis_1e-16_ohm_m2": 13.8}, "ground_state": {"method": "r²SCAN", "program": "dft", "energy_above_hull_meV_per_atom": 18, "magnetic_order": "none"}, "notes_on_the_results": {"notes": ["The plasma frequency is 5.34 eV along c, 5.15 along a and 4.00 along b, with a root mean square of 4.86. On their own k-mesh, these sums have 0.74 states per eV and atom at the Fermi level.", "The resistivity times λ is 8.91 × 10⁻¹⁶ Ω m² along a, 9.53 along c and 13.8 along b, with a harmonic mean of 10.4."]}, "run_times": {"this_property": ["r²SCAN single point with band energies (8 atoms, 384 k-points, bands at 129 k-points): 28 s on 4 vCPUs (AMD EPYC).", "r²SCAN single point with band energies, 15 runs (8 atoms, 384 k-points): from 9 s (bands at 296 k-points) to 24 s (bands at 946 k-points) on 16 vCPUs (AMD EPYC), summing to 4.0 min.", "BoltzTraP2, band interpolation and Boltzmann transport, 4 runs (8 atoms, 9 bands): from 11 s (129 irreducible k-points) to 33 s (2,032 irreducible k-points) on 4 vCPUs (AMD EPYC), summing to 83 s.", "BoltzTraP2, band interpolation and Boltzmann transport (8 atoms, 9 bands, 5,680 irreducible k-points): 1.9 min on 32 vCPUs (Intel Xeon).", "Together these used 2.2 vCPU-hours."]}}